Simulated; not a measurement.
{"material": "amorphous Sr₅₀Si₃₀Al₂₀ oxide", "family": "silicate, aluminate and oxynitride glasses", "design": {"Al": 20, "Mg": 0, "Sr": 50, "La": 0, "Y": 0, "Sc": 0, "Ta": 0, "Ti": 0, "nitrogen": 0}, "nominal_atomic_percent": {"Sr": 20.83, "Si": 12.5, "Al": 8.33, "O": 58.33}, "method": "A learned potential (a NEP fitted to r²SCAN) cooled 15 melts of about 400 atoms from 3500 K at 7 K/ps in LAMMPS. Its dynamics became unstable in 1 more. Anions were kept from pairing in the melts, and any percentage of N in the name is of the anions. The densities and neighbours are the potential's, at 300 K, over the 15 that stayed amorphous. The mean coordination counts the anions around a cation, which lie within 2.4 Å of Al, 2.1 Å of Si and 3.3 Å of Sr. The neighbours are counted in the same way. The rest are means over small cells, which the potential quenched faster. r²SCAN in the DFT code relaxed the atoms without spin, in a cell whose volume the potential had set, and HSE06 was run on the result. A gap lies between a cell's highest filled and lowest empty levels at Γ, so tail and defect states count. The formation energy is from the elements' crystals and O₂ and N₂ molecules, with no correction. The quench is many orders of magnitude faster than any real melt's, and the glass has no hydrogen or pores, so a deposited film may be denser or lighter. This composition may crystallise or unmix when it is really melted.", "check_against_measurements": {"summary": "This method's density was compared with 56 measurements on bulk silicate, aluminate and oxynitride glasses, of which 23 were new after the potential's last refit. It was 4% low on average and 11% low at worst, in the only glass with Ta, and a change between two glasses was off by 3.7% (root mean square). Only one glass had Ti, and every one with nitrogen also had Mg, Sr, Sc, Y or La. The number density is the same quantity over the known mean mass, so it has the same errors. No deposited film was compared, and nor was any gap, formation energy or coordination number.", "properties": {"density": {"bar": "met", "least_change_taken_as_resolved": "8%"}, "number density": {"bar": "met", "least_change_taken_as_resolved": "8%"}}}, "density_g_per_cm3": {"mean": 3.638, "standard_error": 0.008}, "atoms_per_nm3": {"mean": 65.709, "standard_error": 0.159}, "mean_coordination": {"mean": 5.444, "standard_error": 0.012}, "formation_energy_ev_per_atom": {"mean": -3.181, "standard_error": 0.003}, "r2scan_gap_ev": {"mean": 4.025, "standard_error": 0.067}, "hse06_gap_ev": {"mean": 5.056, "standard_error": 0.069}, "each_glass_density_g_per_cm3": [3.66, 3.638, 3.629, 3.649, 3.683, 3.611, 3.578, 3.651, 3.696, 3.653, 3.592, 3.648, 3.595, 3.649, 3.646], "neighbours": {"Al": {"O": {"number": 4.034, "distance_angstrom": 1.77}}, "Si": {"O": {"number": 4.0, "distance_angstrom": 1.642}}, "Sr": {"O": {"number": 6.874, "distance_angstrom": 2.669}}}, "small_cells": {"asked": 6, "relaxed": 6, "with_hse06": 6, "whose_relaxation_ended_early": 0, "with_crystalline_order": 0}, "run_times": ["a learned potential's quench at 7 K/ps in LAMMPS, 4 melts to a run, 4 runs (396 to 403 atoms): 2,318 to 2,342 s each on 4 vCPUs (Intel Xeon).", "a learned potential's quench of 6 small cells in LAMMPS (79 atoms): 168 s on 4 vCPUs (AMD EPYC).", "r²SCAN relaxation, 6 runs (77 to 84 atoms): 19 to 51 s each on 16 vCPUs (AMD EPYC, Intel Xeon).", "r²SCAN single point, 6 runs (77 to 84 atoms): 5 to 19 s each on 16 vCPUs (AMD EPYC, Intel Xeon).", "HSE06 single point, 6 runs (77 to 84 atoms): 14 to 30 s each on 16 vCPUs (AMD EPYC, Intel Xeon)."]}